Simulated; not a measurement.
{"formula": "Na2LiAs", "space_group": "P6_3/mmc", "property": "electric field gradients and quadrupole couplings", "method": {"name": "r²SCAN", "program": "dft", "known_error": "In our tests on 74 crystals, 83 quadrupole couplings of various elements lay typically 10% from the measured ones, and within 25% four times in five, though small ones can be far off."}, "notes": ["The gradients are for atoms at rest. Vzz is the tensor's principal value of largest size. A coupling is the size of eQVzz/h, for the isotope's tabulated quadrupole moment Q (Stone, IAEA, INDC(NDS)-0833, 2021)."], "structure": {"cell": {"a": 4.668, "c": 9.108}, "sites": [["Na", "4f", "1/3", "2/3", 0.5859], ["Li", "2b", 0, 0, 0.25], ["As", "2c", "1/3", "2/3", 0.25]], "relaxed_in": "r²SCAN", "starting_structure": "a calculated one, made by putting other elements into a structure from the Materials Project or the Crystallography Open Database and relaxing it with the learned potential PET-OMat"}, "values": {"sites": {"Na": {"Vzz_1e21_V_per_m2": -0.39, "asymmetry": 0.0, "isotope": "23Na", "quadrupole_coupling_size_MHz": 0.988, "highest_NQR_line_MHz": 0.494}, "Li": {"Vzz_1e21_V_per_m2": 0.28, "asymmetry": 0.0, "isotope": "7Li", "quadrupole_coupling_size_MHz": 0.269, "highest_NQR_line_MHz": 0.134}, "As": {"Vzz_1e21_V_per_m2": 5.33, "asymmetry": 0.0, "Vzz_axis": "along c", "isotope": "75As", "quadrupole_coupling_size_MHz": 40.1, "highest_NQR_line_MHz": 20.0}}}, "ground_state": {"method": "r²SCAN", "program": "dft", "energy_above_hull_meV_per_atom": 0, "magnetic_order": "none"}, "notes_on_the_results": {"notes": ["By Löwdin's projections, As's p orbital along the axis of Vzz holds 1.58 electrons, and the two across it 1.64 each on average. These counts move charge from anions to cations, so they compare only between sites with like neighbours, and to about 0.03 electron. In our tests an imbalance of under 0.2 electron followed the gradient poorly.", "The remaining notes are on the crystal's structure and ground state.", "At its size, the gap in r²SCAN is typically 20 to 40% too narrow, by our tests, and can be under half the real one."]}, "run_times": {"this_property": ["r²SCAN single point with electric field gradients (8 atoms, 256 k-points): 5 s on 4 vCPUs (Intel Xeon).", "r²SCAN single point (8 atoms, 256 k-points): 4 s on 4 vCPUs (AMD EPYC).", "Together these used 36 vCPU-seconds."]}}